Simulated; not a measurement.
{"formula": "MgNiNpO6", "space_group": "C2/c", "property": "orbital make-up of the electronic states", "method": {"name": "r²SCAN+U (U = 2.4 eV on Ni and 1 eV on Np), with Löwdin's projections of the states", "program": "dft", "known_error": "We haven't tested it with a U on an f shell, and without a U another choice of orbitals often changes a share by 10 to 60% of itself, and typically moves a centre by 0.1 eV, or by 0.3 for an early metal's d and 0.7 for a metal's p."}, "notes": ["The DFT code projects the states on free atoms' orbitals, made orthogonal by Löwdin's method, and our own script averages over energy, so counts and shares are approximate.", "A shell's centre is the mean energy of the middle 80% of its filled states, over all its element's atoms, and its marks are the means around their 10% and 90% points. Its count includes its share of the bonds, so a formally empty shell has one too.", "What a shell has below the lowest energy that is counted, as in the 2s bands of N, O and F, is left out, so its count can be short.", "Energies are from the valence-band top, and states are counted down to −12 eV. A shell may have gaps between its marks, so its centre is a mean and needn't be a level. Weight in a distant band can pull a mark far out, and the centre too.", "The U lowers the filled states of the shell that it acts on and raises the empty ones, so these figures depend on its size.", "In reality the 5f states of Np are much changed by spin–orbit coupling and by correlation, which are left out, so their figures are only a rough guide.", "The shares of the highest filled and the lowest empty state are means over any states that are degenerate with them. Those within 0.3 eV can differ, since a flatter band nearby can outweigh that state.", "The rest of the states lies in shells that aren't named, such as most elements' outer s, or in no orbital, as between the atoms. Most metals' empty p shells aren't projected on, so their neighbours' counts and shares take in part of that weight.", "The d shell of Np is wide enough to take in part of the neighbours' states, so its weight in the filled states can be too high.", "The remaining notes are on the crystal's structure and ground state.", "In our tests on oxides, the gap in r²SCAN with a U missed measured ones by 0.5 eV on average, and was about as often too wide as too narrow.", "With spin–orbit coupling a gap in r²SCAN+U is usually too narrow, so it needn't be nearer the real one than the gap without.", "r²SCAN+U can choose the wrong magnetic order, or give one to a crystal that really has none."], "caution": "The crystal's structure or ground state is in some doubt; see the notes after the results.", "values": {"filled_shells": {"Ni 3d": {"electrons_per_atom": 8.0, "centre_eV": -3.47, "lower_mark_eV": -5.3, "upper_mark_eV": -1.1}, "Np 6d": {"electrons_per_atom": 1.7, "centre_eV": -4.1, "lower_mark_eV": -5.5, "upper_mark_eV": -1.9}, "Np 5f": {"electrons_per_atom": 3.5, "centre_eV": -2.26, "lower_mark_eV": -4.1, "upper_mark_eV": -0.8}, "O 2p": {"electrons_per_atom": 4.7, "centre_eV": -2.69, "lower_mark_eV": -5.0, "upper_mark_eV": -0.6}}, "shares_within_0.3_eV_of_the_valence_band_top_percent": {"O 2p": 77, "Ni 3d": 12, "Np 5f": 6, "Np 6d": 1, "the rest": 4}, "shares_within_0.3_eV_of_the_conduction_band_bottom_percent": {"Np 5f": 52, "O 2p": 27, "Ni 3d": 18, "Np 6d": 1, "the rest": 2}, "shares_of_the_highest_filled_state_percent": {"O 2p": 70, "Ni 3d": 16, "Np 5f": 8, "the rest": 5}, "shares_of_the_lowest_empty_state_percent": {"O 2p": 43, "Ni 3d": 31, "Np 5f": 22, "Np 6d": 1, "the rest": 3}}, "structure": {"cell": {"a": 5.239, "b": 8.61, "c": 9.098, "beta": 91.69}, "sites": [["Mg", "4a", 0, 0, 0], ["Ni", "4e", 0, 0.3258, 0.25], ["Np", "4e", 0, 0.6653, 0.25], ["O", "8f", 0.1479, 0.489, 0.3678], ["O", "8f", 0.1607, 0.1709, 0.3636], ["O", "8f", 0.1627, 0.1731, 0.8709]], "relaxed_in": "r²SCAN+U (U = 2.4 eV on Ni and 1 eV on Np)", "starting_structure": "a calculated one from the Alexandria database"}, "ground_state": {"method": "r²SCAN+U", "program": "dft", "energy_above_hull_meV_per_atom": 151, "magnetic_order": "antiferromagnetic", "kind_of_order_is_decided_in_this_method": false}, "notes_on_the_results": {"notes": ["The remaining notes are on the crystal's structure and ground state.", "The crystal's relaxation began in space group P-31c with 18 atoms in the primitive cell, and didn't keep that symmetry.", "The magnetic order is undecided, since the lowest states are too close to rank with confidence.", "The gap depends on the order: in r²SCAN+U and on the same k-points, another state, with a net moment of 1.0 μB per formula unit, has a gap that is 0.21 eV narrower.", "Against the structure on which the magnetic orders were first compared, the lowest one's relaxation strains the crystal by up to 3.4% and shifts atoms by up to 0.09 Å.", "The electrons with a U may settle in several states, and this is the lowest that a search found in this cell.", "The ground state's band edges weren't searched for again with spin–orbit coupling, so its gap with that may be too wide."]}, "run_times": {"this_property": ["r²SCAN+U single point with density of states (36 atoms, 96 k-points, 504-point k-mesh for the density of states, spin-polarised): 2.8 min on 16 vCPUs (AMD EPYC)."]}}